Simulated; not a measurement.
{"formula": "PbTe", "space_group": "Fm-3m", "property": "Seebeck coefficient against doping and temperature", "of": {"carriers": "electrons"}, "method": {"name": "Boltzmann equation at a constant relaxation time, on HSE06's bands with spin–orbit coupling, as our own script fitted them to its levels and r²SCAN's", "program": "The DFT code and BoltzTraP2 26.3.1", "known_error": "In our tests on five undoped semimetals at 300 K, it had the wrong sign in two, and missed the measured coefficients by 8 to 79 μV/K, while it gave another, Fe₂VAl, a false gap of about 1 eV. In later tests with the DFT code on ScAs and WSi₂, whose bands overlap by over 1 eV, it had the right signs, and missed their small coefficients by up to 7 μV/K. In our tests on 16 doped crystals with gaps under 1 eV in r²SCAN, it missed 66 measured coefficients by 20 μV/K in the median, and nine in ten by under 70."}, "notes": ["BoltzTraP2 interpolated the bands from 251 k-points that symmetry leaves distinct, and misses further points near the edges by about 1 meV.", "The undoped values hang on the gap, and the coefficient above all on the assumption that electrons and holes have the same relaxation time. At 300 K they hold only for a perfect crystal, since a real one's defects can outnumber so few carriers.", "Each mass is that of one parabolic band with as many electrons and the same conductivity or Seebeck coefficient. Those are of the electrons alone, and count the undoped crystal's own among them.", "While one sign of carrier conducts, the coefficient depends on how the relaxation time changes with energy, and not on its length. The second set of values has scattering in proportion to the density of states, which in doped crystals missed measurements by more, nearly always falling short, and sometimes had the wrong sign.", "Doping only moves the Fermi level in the static crystal's bands, which is crude at 10²¹ per cm³. Phonon drag and polarons are left out, and whether the crystal can be so doped or so heated isn't calculated.", "The remaining notes are on the crystal's structure and ground state.", "The ground state's two gaps alone don't show whether spin–orbit coupling has inverted the bands.", "Without spin–orbit coupling, the gap in r²SCAN+rVV10 of a compound of Pb, Bi or Po can be far wider than the real one, as it is in PbTe and Bi₂Te₃.", "With spin–orbit coupling a gap in r²SCAN+rVV10 is usually too narrow, unless the bands are inverted, so it needn't be nearer the real one than the gap without."], "caution": "Some of these results are doubtful; see the notes after them.", "structure": {"cell": {"a": 6.49}, "sites": [["Pb", "4a", 0, 0, 0], ["Te", "4b", 0.5, 0.5, 0.5]], "relaxed_in": "r²SCAN+rVV10", "starting_structure": "a calculated one from the Materials Project"}, "values": {"net_doping_per_cm3": [1e+18, 1e+19, 1e+20, 1e+21], "seebeck_coefficient_microvolt_per_K": {"300 K": [-248, -101, -40, null], "600 K": [-124, -177, -81, null], "900 K": [-30, -130, -123, null]}, "seebeck_coefficient_with_scattering_by_density_of_states_microvolt_per_K": {"300 K": [-182, -40, -1, null], "600 K": [-155, -97, -9, null], "900 K": [-114, -108, -25, null]}, "conductivity_over_relaxation_time_1e18_per_ohm_m_s": {"300 K": [0.58, 4.5, 25, null], "600 K": [1.1, 3.9, 24, null], "900 K": [3.7, 4.8, 22, null]}, "undoped_seebeck_coefficient_microvolt_per_K": {"300 K": -46, "600 K": -34, "900 K": -14}, "undoped_seebeck_coefficient_with_scattering_by_density_of_states_microvolt_per_K": {"300 K": -132, "600 K": -133, "900 K": -113}, "undoped_conductivity_over_relaxation_time_1e18_per_ohm_m_s": {"300 K": 0.046, "600 K": 0.92, "900 K": 3.7}, "undoped_carriers_of_each_sign_per_cm3": {"300 K": 4.3e+16, "600 K": 1.4e+18, "900 K": 7.6e+18}, "fermi_level_above_the_conduction_band_bottom_eV": {"300 K": [0.0, 0.09, 0.3, null], "600 K": [-0.05, 0.05, 0.28, null], "900 K": [-0.03, 0.02, 0.25, null]}, "conductivity_mass_in_electron_masses": {"300 K": [0.048, 0.062, 0.11, null], "600 K": [0.066, 0.075, 0.12, null], "900 K": [0.089, 0.093, 0.13, null]}, "seebeck_mass_in_electron_masses": {"300 K": [0.15, 0.17, 0.29, null], "600 K": [0.18, 0.2, 0.31, null], "900 K": [0.23, 0.24, 0.34, null]}, "highest_power_factor_over_relaxation_time_1e10_W_per_m_K2_s": {"300 K": 5.1, "600 K": 21, "900 K": 50}, "doping_at_that_power_factor_per_cm3": {"300 K": 4e+20, "600 K": 4e+20, "900 K": 4e+20}, "seebeck_coefficient_at_that_power_factor_microvolt_per_K": {"300 K": -29, "600 K": -59, "900 K": -87}, "with_a_coefficient_of_at_least_100_microvolt_per_K": {"highest_power_factor_over_relaxation_time_1e10_W_per_m_K2_s": {"300 K": 4.8, "600 K": 15, "900 K": 40}, "doping_at_that_power_factor_per_cm3": {"300 K": 5e+18, "600 K": 5e+19, "900 K": 2e+20}, "seebeck_coefficient_at_that_power_factor_microvolt_per_K": {"300 K": -139, "600 K": -100, "900 K": -101}}, "gap_of_these_bands_eV": 0.19}, "ground_state": {"method": "r²SCAN+rVV10", "program": "dft", "energy_above_hull_meV_per_atom": 0, "magnetic_order": "none"}, "notes_on_the_results": {"notes": ["The bands are r²SCAN's, corrected by a fit to HSE06's own levels at 58 k-points. Near the edges the fit misses a point that is left out of it by about 1 meV, on average.", "The bands have a gap of 0.19 eV, against a gap of 0.10 eV in r²SCAN with spin–orbit coupling.", "Within 0.3 eV of their bottom, the conduction bands have minima at L (4 valleys). Valleys with a barrier of under 15 meV between them count as one.", "The undoped crystal's own electrons and holes change the coefficient by 10 μV/K or more up to 10¹⁸ per cm³ at 600 K and up to 10¹⁹ at 900 K, and the second set's often at heavier doping and lower temperature too. Those values hang on the gap, and on giving electrons and holes the same relaxation time.", "A null Seebeck coefficient at one doping is where the Fermi level would lie over 0.5 eV beyond the gap, which wasn't calculated.", "The highest power factor is sought among the dopings of 10¹⁷ to 10²¹ per cm³ that give the coefficient the carriers' own sign, and leave the Fermi level within 0.5 eV of the gap. At 300, 600 and 900 K it is still rising at one of those limits. At 300, 600 and 900 K its coefficient is under 100 μV/K in size, so the carriers' own conduction of heat would leave a poor thermoelectric.", "The remaining notes are on the crystal's structure and ground state.", "The crystal's relaxation began in space group Pnma with 8 atoms in the primitive cell, and ended within 0.03 Å of the higher symmetry of space group Fm-3m."]}, "run_times": {"this_property": ["r²SCAN single point, 2 runs (2 atoms): 5 s (5×5×5 k-mesh) and 5 s (8×8×8 k-mesh) on 4 vCPUs (AMD EPYC).", "r²SCAN single point with band energies, 2 runs (2 atoms, 5×5×5 k-mesh): 6 s (bands at 47 k-points) and 6 s (bands at 13 k-points) on 4 vCPUs (AMD EPYC).", "r²SCAN+SOC single point with band energies, 8 runs (2 atoms, 5×5×5 k-mesh): from 5 s (bands at 4 k-points) to 14 s (bands at 77 k-points) on 4 vCPUs (AMD EPYC), summing to 73 s.", "Gaussian-process model of a hybrid's correction to the bands, 3 runs: 1 to 2 s each on 4 vCPUs (AMD EPYC), summing to 5 s.", "HSE06+SOC single point with band energies, 2 runs (2 atoms, 5×5×5 k-mesh, light settings): 19 s (bands at 20 k-points) and 30 s (bands at 28 k-points) on 16 vCPUs (AMD EPYC).", "BoltzTraP2, band interpolation and Boltzmann transport (2 atoms, 3 bands, 251 irreducible k-points): 12 s on 4 vCPUs (AMD EPYC).", "BoltzTraP2, band interpolation and search for valleys (2 atoms, 3 bands, 251 irreducible k-points): 18 s on 4 vCPUs (AMD EPYC).", "Together these used 22 vCPU-minutes."]}}